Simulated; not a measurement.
{"property": "adsorption energy", "adsorbate": "AuMe3(PMe3)", "adsorbate_name": "trimethyl(trimethylphosphine)gold", "adsorbate_formula": "C6H18AuP", "surface": "α-cristobalite SiO₂(101) with 4.9 single silanols per nm²", "series": ["Adsorption of AuMe3(PMe3) on the metals, nitrides and oxides that meet in selective deposition, changing the surface"], "definition": "The energy of the slab with one adsorbate, less those of the relaxed clean slab and the free adsorbate, so that a negative one means binding. It has no zero-point, thermal or spin–orbit term.", "method": "Plane-wave PAW DFT, with a dipole correction and Gaussian smearing of 0.01 eV, extrapolated to none. r²SCAN+rVV10 relaxed the slabs at a cutoff of 570 eV with the Γ point. rev-vdW-DF2, RPBE-D3, HSE06-D3 and ωB97M-V are self-consistent single points on those structures, at 510 eV (570 for ωB97M-V). D3 is the dftd3 library's, with zero damping for RPBE and Becke–Johnson damping for HSE06. The free adsorbate is in a box, at Γ, relaxed from a conformer that the learned potential OrbMol chose. The DFT code's cutoffs are the middle of a smooth edge, and its single points have its search for lower electronic states. The slab's runs have no spin, and that with the adsorbate was tested for a magnetic state.", "slab": "The slab was cut from the bulk crystal, with two sheets of tetrahedra. Its lowest layers are held at the bulk's places, and their cut bonds are capped with H. Its top was annealed with the learned potential PET-MAD-S 1.6, and r²SCAN+rVV10 then chose among several forms. Its cell has 64 O, 32 Si and 16 H, and one adsorbate on one side, which is 0.61 per nm².", "search": "The learned potential PET-MAD with D3 and another learned potential proposed poses from 240 starts and 48 further moves. DFT took a few steps in 10 trials, and went on to relax 3. The search was for the whole molecule, and didn't look for its reactions, whose products may lie much lower. Starts were put in contact, so a barrier may lie between the gas and a structure here.", "known_errors": "Against 14 measured energies of small molecules on hydroxylated silica, r²SCAN+rVV10 failed our check. It missed them by 0.51 eV on average (95% of their mean), mostly binding too strongly, and changes between like cases by 0.30 eV (326%). The other methods' errors in the energies were 83% in rev-vdW-DF2, 78% in RPBE-D3, 101% in HSE06-D3 and 93% in ωB97M-V. All but one of those cases set a powder against the best site of a small patch of glass, which has deep hollows and strained Si. They leave out additions across a Si–O bond, by a rule made after the first results. On quartz, the one crystal, r²SCAN+rVV10's error was 5%. None of those adsorbates had Au or P. In 76 adsorptions of molecules on silicon and, less often, its oxide and nitride, mostly weak ones, the mean differences from our values corrected to CCSD(T) were 8% (0.05 eV) for r²SCAN+rVV10, 10% for rev-vdW-DF2, 12% for ωB97M-V, 15% for RPBE-D3 and 17% for HSE06-D3. In 70 random cases, two searches that were at least as thorough as this one differed by over 0.05 eV in five (by up to 1.2 eV, or about 50%), and in a sixth only one of them found a minimum with the molecule whole. So a lower structure is missed in a few per cent or more. In 25 cases, 1.3 to 2 times the area moved the energy by 0.02 eV on average (1%), and 0.19 at most. In 27 cases on nine crystalline faces, a slab half as thick again moved it by 0.01 eV on average (1%) and 0.08 at most, but on rutile TiO₂(110) the thickness moved it by up to 0.3 eV (12%).", "adsorption_energy_eV": {"r²SCAN+rVV10": -0.99, "rev-vdW-DF2": -0.82, "RPBE-D3": -0.91, "HSE06-D3": -1.08, "ωB97M-V": -1.02}, "agreement": "The 5 functionals agree on the sign. They span 0.26 eV, or 26% of r²SCAN+rVV10's value.", "log10_of_the_desorption_rate_per_s": {"about": "Only an estimate, which takes the binding energy for the barrier. Its prefactor of 1e16 per second is assumed, and could be off by two or three powers of ten. Each 0.1 eV of error in the energy is about another, and r²SCAN+rVV10 mostly binds too strongly, so the true rate is probably higher, and may lie outside the range. A reaction may come first.", "150 °C": {"r²SCAN+rVV10": 4, "range_over_the_functionals": [3, 6]}, "300 °C": {"r²SCAN+rVV10": 7, "range_over_the_functionals": [7, 9]}}, "in_r²SCAN+rVV10": {"geometry": {"about": "A bond here is a distance within 0.4 Å of the sum of two covalent radii, or 0.3 Å with H.", "binding": "No atom of it is within bonding distance of the surface, and it has no ordinary hydrogen bond.", "pair_that_comes_nearest_to_a_bond_ang": {"adsorbate C to surface H": 2.12}, "height_of_its_lowest_C_over_the_outermost_O_ang": 1.17, "its_most_changed_bonds_free_and_adsorbed_ang": {"Au–P": [[2.323, 2.339]]}, "largest_move_in_the_slab_but_for_H_ang": {"O": 0.38}, "shortest_distance_to_its_periodic_images_ang": 6.04}, "parts_of_the_energy_eV": {"straining_the_slab": 0.16, "straining_the_adsorbate": 0.05, "between_its_periodic_images_without_the_slab": -0.02, "joining_the_two_in_those_shapes": -1.18}, "rVV10's_term_within_the_whole_eV": -0.49, "bader_charges_e": {"net_on_the_adsorbate's_atoms": 0.05}, "dipole_of_the_free_adsorbate_debye": 5.41, "shift_of_the_vacuum_level_on_adsorption_eV": -0.59, "other_relaxed_structures": [{"binding": "Its Au is near enough to the surface's H for a long or partial bond.", "closest_bonds": ["adsorbate Au (which had bonds to 3 C and 1 P) to surface H (which had bonds to 1 O), 2.29 Å"], "energy_from_the_same_zero_eV": -0.96}], "structure": {"about": "In Å, from the slab's nearest atom, with z along the outward normal.", "cell_ang": [[12.857, 0.0, 0.0], [-2.052, 12.692, 0.0], [0.0, 0.0, 32.0]], "adsorbate": ["Au 1.71 1.62 1.39", "C 1.04 -0.35 1.81", "H 1.37 -1.06 1.05", "H -0.03 -0.47 1.98", "H 1.56 -0.63 2.73", "C 3.53 0.76 0.86", "H 3.57 0.71 -0.23", "H 3.63 -0.26 1.25", "H 4.37 1.35 1.24", "C 2.60 3.52 1.03", "H 2.03 4.37 1.41", "H 3.59 3.55 1.49", "H 2.70 3.66 -0.05", "C -0.83 3.82 0.54", "P -0.31 2.71 1.86", "C -0.18 3.77 3.33", "C -1.78 1.71 2.20", "H -1.05 3.25 -0.36", "H -1.75 4.35 0.82", "H -0.04 4.54 0.32", "H 0.63 4.48 3.21", "H 0.03 3.16 4.21", "H -1.12 4.32 3.49", "H -2.64 2.36 2.38", "H -1.62 1.08 3.07", "H -1.99 1.08 1.34"], "nearest_atoms_of_the_slab": ["H 0.00 0.00 0.00", "H 4.68 2.68 -0.29", "O -0.70 0.22 -0.62", "H 2.39 6.09 -0.64", "H -3.05 -0.18 -0.64", "O 1.49 6.17 -1.01", "O 2.13 4.14 -2.61", "O 5.12 3.09 -1.05", "O -1.67 1.69 -2.47", "O 3.43 1.92 -2.82", "H 0.63 -3.29 -0.62", "O 0.94 1.83 -1.99", "O -4.11 3.31 -0.58", "O 4.66 -1.40 -1.99", "O -2.78 5.00 -2.01", "Si -0.34 0.85 -2.08", "H 5.08 5.53 -0.52", "Si 4.96 2.34 -2.48", "O -0.27 5.13 -2.73", "O 3.02 -3.08 -0.65", "O 5.80 0.96 -2.52", "Si 1.97 2.58 -2.99", "Si 1.28 5.51 -2.48", "O -3.96 -0.18 -0.98", "O 4.71 6.40 -0.66", "H -4.57 2.47 -0.51", "O 2.06 -1.50 -2.44", "O -0.27 -3.43 -0.95"]}}, "orbital_levels_from_the_vacuum_eV": {"about": "A thin slab's edges differ from a thick crystal's, and may be those of either face. An empty level within 1.2 eV of the vacuum is left out.", "r²SCAN+rVV10": {"clean_slab_over_the_whole_zone": {"highest_filled": -8.31, "lowest_empty": -1.59}, "free_adsorbate": {"highest_filled": -5.24}, "with_the_adsorbate_on_the_mesh": {"highest_filled": -5.62, "shares_of_those_on_the_adsorbate": [0.97]}}, "HSE06": {"clean_slab_over_the_whole_zone": {"highest_filled": -9.17, "lowest_empty": -1.4}, "free_adsorbate": {"highest_filled": -5.73}, "with_the_adsorbate_on_the_mesh": {"highest_filled": -6.08, "shares_of_those_on_the_adsorbate": [0.97]}}}, "runs_below": "They are those on the slab with its adsorbate, and any that ran out of memory. The references' had like inputs, and are left out with their warnings. The first steps were stopped after six on purpose, which the DFT code can call a failure.", "run_times": ["run in the DFT code that needed more memory, 3 runs: 64 to 224 s each on 8 vCPUs (AMD EPYC).", "relaxations with a learned potential, and not DFT (138 atoms): 56 s on one shared H100.", "search for poses with the learned potential PET-MAD-S 1.6.0 and D3 (138 atoms): 1,278 s on 16 vCPUs (Intel Xeon).", "r²SCAN+rVV10 first steps from several poses in the DFT code, 3 runs (138 atoms): 296 to 685 s each on 8 vCPUs (AMD EPYC).", "r²SCAN+rVV10 relaxation, 3 runs (138 atoms): 132 to 546 s each on 8 vCPUs (AMD EPYC).", "r²SCAN+rVV10 single point, 2 runs (138 atoms): 115 to 206 s each on 16 vCPUs (AMD EPYC, Intel Xeon).", "rev-vdW-DF2 and RPBE single points (138 atoms): 57 s on 8 vCPUs (AMD EPYC).", "HSE06 single point (138 atoms): 16 s on one H200.", "ωB97M-V single point (138 atoms): 21 s on one H200."]}